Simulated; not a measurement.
{"formula": "Ba5SnI4", "space_group": "I4/m", "property": "optical response and colour of a metal", "method": {"name": "r²SCAN+rVV10", "program": "dft", "known_error": "In our tests on 21 metals, its reflectance near 633 nm missed the measured one by 4 percentage points in the median, but by 19 to 28 in copper, TiN and AuAl₂, and in an earlier test by 38 in VN."}, "notes": ["The spectrum is that of independent particles, without local fields or spin–orbit coupling. The free electrons' damping isn't calculated, but taken as 0.1 eV. The transitions between bands are smeared by 0.1 eV, and their lifetimes, which would smooth peaks and dips, are left out.", "A reflectance is a flat surface's at normal incidence, and the colour is that of its mirror reflection in daylight. They and ε are means over polarisations. The film is free-standing and has that mean ε, and the sunlight is AM1.5G. The sphere is far smaller than the wavelength, and a value for a range is a mean over photon energy.", "The lowest plasmon is taken as the first energy at which ε₁ rises through zero with an ε₂ under 2, or under 5 if that zero is sharp. The strongest peak of energy loss can lie far higher. Over 8 eV ε₁ often grazes zero, so the plasmon can be many eV wide, and another zero could have counted. Its energy hasn't been tested against measurement."], "structure": {"cell": {"a": 11.117, "c": 6.997}, "sites": [["Ba", "2a", 0, 0, 0], ["Ba", "8h", 0.2153, 0.3998, 0], ["Sn", "2b", 0, 0, 0.5], ["I", "8h", 0.0946, 0.6933, 0]], "relaxed_in": "r²SCAN+rVV10", "starting_structure": "a calculated one from the Alexandria database"}, "values": {"unscreened_plasma_energy_of_free_electrons_eV": 2.82, "least_unscreened_plasma_energy_over_polarisations_eV": 2.65, "polarisation_of_plasmon_and_onset": "along c", "lowest_plasmon_eV": 10.14, "interband_onset_eV": null, "reflectance_percent": {"450 nm": 20, "550 nm": 20, "633 nm": 25, "650 nm": 26}, "permittivity_at_633_nm": {"ε1": 1.4, "ε2": 4.7}, "interband_ε2": {"0.5 eV": 7.9, "0.75 eV": 2.4, "1 eV": 1.9, "1.25 eV": 4.0, "1.5 eV": 5.3, "2 eV": 4.5, "3 eV": 3.1, "5 eV": 1.9}, "colour_CIELAB": {"L*": 54, "a*": 3, "b*": 4, "C*": 5}, "sunlight_absorbed_by_an_opaque_piece_percent": 69, "daylight_through_a_10_nm_film_percent": 66, "width_of_hyperbolic_range_eV": 0.0, "absorption_of_a_small_sphere_in_water_um2_per_um3": {"400 to 700 nm": 23, "700 to 1350 nm": 17}, "mean_interband_ε2_from_800_to_2500_nm": 3.6}, "ground_state": {"method": "r²SCAN+rVV10", "program": "dft", "energy_above_hull_meV_per_atom": 0, "magnetic_order": "none"}, "notes_on_the_results": {"notes": ["The free electrons' plasma energy is 2.82 eV (2.7 across c and 3.1 along c). The plasmon is given for light polarised along c, where the crystal conducts best. That polarisation's ε₁ first rises through zero at 1.07 eV, but with an ε₂ of 3.3 that is too damped to count as a plasmon. With such a loss a zero counts only if its width is under a fifth of its energy, and this one's width is 0.41 eV. The lowest zero that is sharp, or has little loss, is the plasmon at 10.14 eV.", "Up to 8 eV, the mean ε₂ of the transitions between bands has local peaks of 5.7 at 1.6 eV, 2.6 at 4.6 eV and 5.4 at 6.8 eV. For light polarised along c, the ε₂ of the transitions between bands is already over 1 at 0.3 eV, the lowest energy that is looked at, so no onset is given. A clear window, in which it stays under 1 just above the plasmon, is looked for only where the plasmon lies under 5 eV.", "Between 0.5 and 5 eV, a small sphere of it in water absorbs with its most prominent peak at 0.95 eV, where its cross-section for each volume is 38 μm² per μm³ and ε is −3.0 + 2.3i for the polarisation that absorbs most. The sphere's plasmon needs ε₁ near −3.5 and a small ε₂.", "From 7.81 eV to 7.97 eV, ε₁ is negative for one polarisation and positive for another, and that is the widest of several such stretches. But to count as hyperbolic it has to be larger in size than ε₂ in both, and no such range is 0.05 eV wide. Within that stretch it comes nearest at 7.92 eV, where ε is −1.0 + 4.1i across c and 0.23 + 4.7i along c."]}, "run_times": {"this_property": ["r²SCAN+rVV10 single point with independent-particle optics (10 atoms, 160 k-points, 80-point k-mesh for the optics, 206 bands, k·p interpolation between the k-points): 40 s on 16 vCPUs (Intel Xeon)."]}}